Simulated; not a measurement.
{"formula": "GaTeCl", "space_group": "Pnnm", "property": "point defect", "of": {"defect": "Cl on Te's site"}, "method": {"name": "HSE06 supercell at one k-point, with the atoms held where r²SCAN+rVV10 left them after a search in PBEsol, and corrected for its size", "program": "VASP 6.6.1, with our DFT code for the band gap and the permittivities, and pydefect 0.10.1 for the correction"}, "notes": ["Charges from +1 to −3 were calculated, in a supercell of 48 atoms whose images lie 10.0 Å apart. There, at one mean-value k-point, away from Γ, VASP relaxed 19 defect structures with PBEsol, and then, with r²SCAN+rVV10, the best at each charge that the defect held. A relaxation stops, often at its first step in the second functional, once it is predicted to gain under 4 meV more in the first or 8 meV in the second, and that gain is counted. One that runs out of steps may have up to 50 meV left. The size correction (after Kumagai and Oba) uses a static permittivity of 5.5 to 11.6 by axis.", "Only the nearest neighbours are listed, so longer bonds may be left out.", "The remaining notes are on the crystal's structure and ground state.", "The gap in r²SCAN+rVV10 is typically 20 to 30% too narrow, by our tests.", "With spin–orbit coupling a gap in r²SCAN+rVV10 is usually too narrow, so it needn't be nearer the real one than the gap without."], "caution": "Some of these results are doubtful; see the notes after them.", "values": {"host_band_gap_eV": 3.03, "stable_charges": [1, -1], "transition_levels": [{"charges": "+1/-1", "above_valence_band_eV": 1.77, "below_conduction_band_eV": 1.26}]}, "structure": {"cell": {"a": 5.847, "b": 14.401, "c": 4.086}, "sites": [["Ga", "4g", 0.0168, 0.1875, 0], ["Te", "4g", 0.2417, 0.3455, 0], ["Cl", "4g", 0.2622, 0.0727, 0]], "relaxed_in": "r²SCAN+rVV10", "starting_structure": "a measured one from the Crystallography Open Database"}, "ground_state": {"method": "r²SCAN+rVV10", "program": "our DFT code", "energy_above_hull_meV_per_atom": 0, "magnetic_order": "none"}, "notes_on_the_results": {"notes": ["VASP then ran HSE06 on five of the defect's structures and on the perfect cell, with the atoms held. Those are the states that were stable in r²SCAN or might become so, and the hybrid hasn't tested any other charge. The valence-band top is the perfect cell's highest level, moved by r²SCAN's step from its k-point to the true top, and the gap of 3.0 eV is HSE06's by our DFT code. These values leave out spin–orbit coupling, which narrows the ground state's gap by 0.16 eV.", "As the Fermi level rises through the gap, the defect's charge goes from +1 to −1. (+1/−1) lies 1.77 eV above the valence-band top and 1.26 eV below the conduction-band bottom. It takes more than one electron at once (negative U), and there the charge 0 lies 0.15 eV higher.", "Counting from the valence-band top, the study from r²SCAN+rVV10's energies, in the same gap, has (+1/−1) at 1.62 eV.", "At a charge of +1, it has 3 Ga at 2.52 to 2.59 Å, where Te had 3 Ga at 2.64 Å, and lies 0.6 Å off the site. At a charge of −1, it has 1 Ga at 2.21 Å, where Te had 3 Ga at 2.64 Å (of which 2 Ga are now 2.92 to 3.20 Å away), and lies 0.7 Å off the site, and 2 Ga atoms have moved 0.7 to 0.9 Å off their sites.", "HSE06 often makes so wide a gap too narrow, by a few tenths of an eV or, in the widest, by over 2 eV, so levels may lie further from one edge or both than is given, and one just inside the true gap may be missed.", "The remaining notes are on the crystal's structure and ground state.", "Learned potentials relaxed some other structures of this formula and put them higher, and DFT didn't calculate them, so one may still be lower."], "on_the_method": {"known_error": "This sort of defect wasn't checked systematically, but donors' levels deeper than 0.1 eV were 0.3 eV from measured ones on average, and anion vacancies' 0.5 eV."}}, "run_times": {"this_property": ["Our DFT code, r²SCAN single point, 2 runs (12 atoms): 10 s (24 k-points) and 18 s (112 k-points) on 4 vCPUs (AMD EPYC).", "Our DFT code, r²SCAN single point with band energies (12 atoms, 24 k-points, bands at 58 k-points): 9 s on 16 vCPUs (AMD EPYC).", "Our DFT code, r²SCAN single point with band energies, 2 runs (12 atoms, 24 k-points): 8 s (bands at 7 k-points) and 17 s (bands at 27 k-points) on 4 vCPUs (AMD EPYC).", "Our DFT code, HSE06 single point with band energies (12 atoms, 24 k-points, bands at 2 k-points): 72 s on 16 vCPUs (AMD EPYC).", "Our DFT code, r²SCAN single point with band energies (12 atoms, 64 k-points, bands at 4 k-points): 17 s on 4 vCPUs (Intel Xeon).", "Our DFT code, r²SCAN DFPT Γ-point phonons, permittivity and Born charges with their ground state (12 atoms, 48 k-points, 210-point k-mesh for the density and further k-points of its own for the field's response): 1.7 min on 16 vCPUs (AMD EPYC).", "pydefect, finite-size charge corrections, 24 runs: 2 to 3 s each on 4 vCPUs, summing to 63 s.", "Its runs, timed or not, include those on the perfect crystal, and the semilocal search for the defect's structures."]}}